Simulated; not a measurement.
{"material": "amorphous In₂Ti₂O₇ on 4H-SiC", "family": "amorphous insulators on GaN and silicon carbide", "design": {"channel": "4H-SiC", "host": "Ti", "guest": "In", "share": 0.5, "nitrogen": 0}, "what": "band alignment of amorphous In₂Ti₂O₇ on 4H-SiC(0001)", "method": "The line-up is the mean of 10 stacks in r²SCAN, and the insulator's edges are the median of 6 vibrating cells in dielectric-dependent PBE0. All were quenched with the learned potential PET-MAD. The channel's edges are HSE06's, with spin–orbit coupling. The code is our DFT code, but for the channel's lattice and spin–orbit shift and the permittivity, which are VASP's. The interfaces are abrupt, with no interlayer. A stack has a gap if r²SCAN gives it over 0.3 eV at its one k-point. The others are averaged in, and the barriers are unsound if they are the majority. The optical permittivity is from r²SCAN in VASP.", "check_against_measurements": {"summary": "Barriers for holes were compared with 18 photoemission values from three groups, mostly of simple oxides on GaN. A change of insulator within one group's values was 0.63 eV off, against 1.03 eV for predicting no change, but among the metal oxides alone it was hardly better than predicting no change. Barriers for electrons failed the same check (1.6 eV off, no better than no change), and oxynitrides, the interface's own dipole and the other properties are unchecked.", "properties": {"barrier for holes": {"bar": "missed, with an error in a change of 0.63 eV, where 0.5 was allowed and predicting no change gives 1.03", "least_change_taken_as_resolved": "0.65 eV"}}, "failed": {"barrier for electrons": "an error in a change of 1.63 eV, against a bar of 0.50 and 1.60 for predicting no change"}}, "known_limit": "Against 12 measured cases on GaN and SiC, ten of this method's conduction edges were within about 0.8 eV, as often high as low. MgO's was about 3 eV too low, and that of an oxide of Al and Ti 1.5 eV too high. So a change in the barrier for electrons between insulators was no better than predicting none.", "caveats": ["By our own rule, a cell is partly crystallised if its cations' strongest Bragg peak is over half a perfect crystal's. Glassy ones have 0.15 to 0.4 of it, and some lie between.", "The hybrid's gaps of these glasses can miss those of real films by about 2 eV either way. Silica's is 9.9 eV against a measured 8.9 (Afanas'ev and Stesmans, 2000), and MgO's barriers on GaN are 2.3 eV for holes and 0.1 for electrons, against a measured 1.2 and 2.8 (Supardan and colleagues, 2019)."], "percent_of_stacks_with_a_gap": 90.0, "channel_gap_ev": 3.137, "values": {"electron_barrier_ev": -0.831, "hole_barrier_ev": 2.097, "insulator_gap_ev": 4.403, "density_g_cm3": 5.03, "optical_permittivity": 4.481}, "standard_errors_of_sampling": {"electron_barrier_ev": 0.126, "hole_barrier_ev": 0.105, "insulator_gap_ev": 0.08, "density_g_cm3": 0.052, "optical_permittivity": 0.051}, "partly_crystallised_but_counted_with_the_rest": {"stacks": "1 of 10", "cells_of_the_glass": "0 of 6"}, "definitions": "The barrier for holes is the channel's valence edge less the insulator's, and that for electrons is the insulator's conduction edge less the channel's. By our own rule, the glass's valence edge passes over one filled level for every 20 anions, which in oxides usually puts it 0.2 to 0.7 eV under the highest, and with nitrogen can put it further. Its conduction edge passes over up to as many empty levels that are spread over fewer than ten atoms.", "run_times": ["r²SCAN and HSE06 on the channel's crystal in our DFT code (8 atoms): 8 s on 16 vCPUs (Intel Xeon).", "melt, quench and vibrations of the glass with PET-MAD, 6 runs (110 atoms): 2,303 to 4,123 s each on 4 vCPUs (AMD EPYC).", "r²SCAN relaxation of the glass in our DFT code, 6 runs (110 atoms): 194 to 642 s each on 16 vCPUs (AMD EPYC).", "levels of the glass in our DFT code, once with HSE06 and twice with dielectric-dependent PBE0, 6 runs (110 atoms): 297 to 494 s each on 16 vCPUs (AMD EPYC).", "melt and quench of the insulator on the channel with PET-MAD, 10 runs (279 atoms): 996 to 2,407 s each on 16 vCPUs (AMD EPYC, Intel Xeon).", "r²SCAN relaxation of the stack in our DFT code, 10 runs (375 atoms): 235 to 937 s each on 16 vCPUs (Intel Xeon)."]}